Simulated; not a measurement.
{"formula": "AgMgRhF6", "space_group": "P-31c", "property": "Seebeck coefficient against doping and temperature", "of": {"carriers": "holes"}, "method": {"name": "Boltzmann equation at a constant relaxation time, on r²SCAN's bands with spin–orbit coupling", "program": "The DFT code and BoltzTraP2 26.3.1", "known_error": "In our only tests with gaps over 1 eV in r²SCAN, on three oxides and TiCoSb, whose gaps reach 2.2 eV, it fell short of all 14 measured coefficients, typically by a third. Our checks add no k-points between the lines that a note describes, so a value can occasionally be off by several times what they show, above all where many bands cross near an edge, as in a supercell."}, "notes": ["Each mass is that of one parabolic band with as many holes and the same conductivity or Seebeck coefficient.", "The values without an axis are for grains of all orientations side by side.", "While one sign of carrier conducts, the coefficient depends on how the relaxation time changes with energy, and not on its length. The second set of values has scattering in proportion to the density of states, which in doped crystals missed measurements by more, nearly always falling short, and sometimes had the wrong sign.", "Doping only moves the Fermi level in the static crystal's bands, which is crude at 10²¹ per cm³. Phonon drag and polarons are left out, and whether the crystal can be so doped or so heated isn't calculated.", "The remaining notes are on the crystal's structure and ground state.", "r²SCAN puts Cu's and Ag's filled d levels too high, so such a compound's gap is typically 1 to 2 eV too narrow, and can close."], "caution": "Some of these results are doubtful; see the notes after them.", "structure": {"cell": {"a": 5.255, "c": 10.422}, "sites": [["Ag", "2b", 0, 0, 0], ["Mg", "2c", "1/3", "2/3", 0.25], ["Rh", "2d", "2/3", "1/3", 0.25], ["F", "12i", 0.0013, 0.3598, 0.648]], "relaxed_in": "r²SCAN", "starting_structure": "a calculated one from the Alexandria database"}, "values": {"net_doping_per_cm3": [1e+18, 1e+19, 1e+20, 1e+21], "seebeck_coefficient_microvolt_per_K": {"300 K": [778, 580, 382, 188], "600 K": [843, 644, 446, 248], "900 K": [874, 676, 477, 279]}, "seebeck_coefficient_with_scattering_by_density_of_states_microvolt_per_K": {"300 K": [724, 526, 330, 146], "600 K": [817, 618, 420, 226], "900 K": [858, 660, 462, 264]}, "seebeck_coefficient_by_axis_microvolt_per_K": {"a": {"300 K": [771, 573, 375, 181], "600 K": [834, 635, 437, 239], "900 K": [865, 666, 468, 269]}, "c": {"300 K": [784, 586, 388, 194], "600 K": [850, 652, 453, null], "900 K": [null, null, null, null]}}, "conductivity_over_relaxation_time_1e18_per_ohm_m_s": {"300 K": [0.004, 0.04, 0.4, 3.6], "600 K": [0.0024, 0.024, 0.24, 2.3], "900 K": [0.0018, 0.018, 0.18, 1.7]}, "conductivity_over_relaxation_time_by_axis_1e18_per_ohm_m_s": {"a": {"300 K": [0.0029, 0.029, 0.29, 2.5], "600 K": [0.0017, 0.017, 0.16, 1.5], "900 K": [0.0012, 0.012, 0.12, 1.1]}, "c": {"300 K": [0.0062, 0.062, 0.61, 5.6], "600 K": [0.004, 0.04, 0.39, null], "900 K": [null, null, null, null]}}, "fermi_level_below_the_valence_band_top_eV": {"300 K": [-0.17, -0.11, -0.05, 0.01], "600 K": [-0.41, -0.29, -0.17, -0.05], "900 K": [-0.66, -0.48, -0.3, -0.12]}, "conductivity_mass_in_electron_masses": {"300 K": [7.0, 7.1, 7.1, 7.9], "600 K": [12, 12, 12, 12], "900 K": [16, 16, 16, 16]}, "seebeck_mass_in_electron_masses": {"300 K": [9.1, 9.1, 9.0, 8.6], "600 K": [7.5, 7.5, 7.4, 7.2], "900 K": [6.3, 6.3, 6.3, 6.2]}, "highest_power_factor_over_relaxation_time_1e10_W_per_m_K2_s": {"300 K": 13, "600 K": 14, "900 K": 13}, "doping_at_that_power_factor_per_cm3": {"300 K": 1e+21, "600 K": 1e+21, "900 K": 1e+21}, "seebeck_coefficient_at_that_power_factor_microvolt_per_K": {"300 K": 188, "600 K": 248, "900 K": 279}, "gap_of_these_bands_eV": 2.21}, "ground_state": {"method": "r²SCAN", "program": "dft", "energy_above_hull_meV_per_atom": 30, "magnetic_order": "none"}, "notes_on_the_results": {"notes": ["The holes are so heavy that they may hop rather than move in bands, which the calculation assumes.", "The bands have a gap of 2.21 eV, against a gap of 2.23 eV without spin–orbit coupling.", "Within 0.3 eV of their top, the valence bands have maxima at Γ (one valley), at Γ (one valley, 0.02 eV lower), at a point near k = (0.67, −0.33, 0.11) (2 valleys, 0.15 eV lower), at A (one valley, 0.15 eV lower) and further off at other points. Here k is in the reciprocal axes of the conventional cell. Valleys with a barrier of under 15 meV between them count as one. Where two bands cross, the interpolation can make the crossing look like a valley.", "The sums count the calculated bands' states within 1.2 eV of the band edges, with BoltzTraP2's limit on the Fermi function's argument (fd._FD_XMAX) set to 60. For the second set, our script finds the mean squared velocity at each energy in bins of 0.005 meV, on up to eight randomly shifted k-meshes.", "BoltzTraP2 interpolated the bands from 200 k-points that symmetry leaves distinct, and misses further points near the edges by about 2 meV. The crystal's lattice planes lie up to 10.4 Å apart, so each k-point near a band edge was put on a line of 16 across the zone, at right angles to those planes. As a check, the sums were repeated with lines of half as many, and with a Fourier series that is smoother from one line to the next, each time with other random shifts. That changes the given tables of Seebeck coefficients and conductivities by 5% or less, with a coefficient's size taken as at least 86 μV/K and at most 500. Any that it changes by over 5%, or doesn't give, is null, as is an axis's coefficient wherever its conductivity is. So is any mass or power factor that rests on one, or itself changes by over 10%, or whose best doping isn't settled.", "The highest power factor is sought among the dopings of 10¹⁷ to 10²¹ per cm³ that give the coefficient the carriers' own sign, and leave the Fermi level within 0.5 eV of the gap. At 300, 600 and 900 K it is still rising at one of those limits."]}, "run_times": {"this_property": ["r²SCAN+SOC single point with band energies, 2 runs (18 atoms, 48 k-points): 8 s (bands at 28 k-points) and 39 s (bands at 63 k-points) on 16 vCPUs.", "r²SCAN+SOC single point with band energies (18 atoms, 48 k-points, bands at 155 k-points): 2.0 min on 16 vCPUs (Intel Xeon).", "BoltzTraP2, band interpolation and Boltzmann transport, 3 runs (18 atoms, 17 bands): from 21 s (104 irreducible k-points) to 29 s (200 irreducible k-points) on 4 vCPUs (AMD EPYC), summing to 77 s.", "BoltzTraP2, band interpolation and search for valleys (18 atoms, 17 bands, 51 irreducible k-points): 2 s on 4 vCPUs (AMD EPYC).", "Together these used 50 vCPU-minutes."]}}